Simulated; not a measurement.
{"formula": "LaRh6GeAs3", "space_group": "P-6m2", "property": "orbital make-up of the electronic states", "method": {"name": "r²SCAN, with Löwdin's projections of the states", "program": "our DFT code", "known_error": "In our tests on 61 crystals, our DFT code and VASP agreed within 0.05 eV on a centre and 1 point on a share nine times in ten, but another choice of orbitals often changes a share by 10 to 60% of itself, and typically moves a centre by 0.1 eV, or by 0.3 for an early metal's d and 0.7 for a metal's p."}, "notes": ["Our DFT code projects the states on free atoms' orbitals, made orthogonal by Löwdin's method, and our own script averages over energy, so counts and shares are approximate.", "A shell's centre is the mean energy of the middle 80% of its filled states, over all its element's atoms, and its marks are the means around their 10% and 90% points. Its count includes its share of the bonds, so a formally empty shell has one too.", "Energies are from the Fermi level, and states are counted down to −12 eV, or −17 for La 5d, Ge 4s, Ge 4p, As 4s and As 4p. A shell may have gaps between its marks, so its centre is a mean and needn't be a level. Weight in a distant band can pull a mark far out, and the centre too.", "Densities of states are of both spins, and are converged to about 5%, except beside narrow peaks and in dips. Those at the Fermi level are averaged over about 0.1 eV, so beside a steep edge they take in its tail.", "The rest of the states lies in shells that aren't named, such as most elements' outer s, or in no orbital, as between the atoms. Most metals' empty p shells aren't projected on, so their neighbours' counts and shares take in part of that weight.", "The d shell of La is wide enough to take in part of the neighbours' states, so its weight in the filled states and at the Fermi level can be too high.", "The f shell of La is empty in the free atom, so its count is mixed in from other states, and its weight in the filled states and at the Fermi level depends much on the projection."], "values": {"filled_shells": {"La 5d": {"electrons_per_atom": 2.2, "centre_eV": -3.48, "lower_mark_eV": null, "upper_mark_eV": -0.9}, "La 4f": {"electrons_per_atom": 0.2, "centre_eV": -2.25, "lower_mark_eV": -5.1, "upper_mark_eV": -0.5}, "Rh 4d": {"electrons_per_atom": 8.3, "centre_eV": -2.9, "lower_mark_eV": -5.4, "upper_mark_eV": -1.1}, "Ge 4s": {"electrons_per_atom": 1.4, "centre_eV": -10.0, "lower_mark_eV": -10.6, "upper_mark_eV": -4.2}, "Ge 4p": {"electrons_per_atom": 2.7, "centre_eV": -4.67, "lower_mark_eV": -6.4, "upper_mark_eV": -2.0}, "As 4s": {"electrons_per_atom": 1.5, "centre_eV": -12.2, "lower_mark_eV": -13.4, "upper_mark_eV": -7.2}, "As 4p": {"electrons_per_atom": 3.3, "centre_eV": -4.8, "lower_mark_eV": -6.6, "upper_mark_eV": -1.7}}, "states_at_the_fermi_level_per_eV_per_atom": 0.5, "mean_states_per_eV_per_atom_in_ranges_from_the_fermi_level": {"−1.5 to 0 eV": 0.58, "−0.3 to 0 eV": 0.47, "0 to 0.3 eV": 0.47, "0 to 1.5 eV": 0.52}, "shares_at_the_fermi_level_percent": {"Rh 4d": 69, "As 4p": 15, "La 5d": 6, "Ge 4p": 3, "As 4s": 2, "La 4f": 1, "the rest": 4}, "states_at_the_fermi_level_per_eV_per_atom_of_its_element": {"La 5d": 0.32, "La 4f": 0.049, "Rh 4d": 0.63, "Ge 4s": 0.014, "Ge 4p": 0.17, "As 4s": 0.032, "As 4p": 0.28}}, "structure": {"cell": {"a": 7.211, "c": 3.873}, "sites": [["La", "1a", 0, 0, 0], ["Rh", "3j", 0.5347, 0.4653, 0], ["Rh", "3k", 0.2005, 0.7995, 0.5], ["Ge", "1c", "1/3", "2/3", 0], ["As", "3k", 0.8069, 0.1931, 0.5]], "relaxed_in": "r²SCAN", "starting_structure": "a calculated one from the Open Quantum Materials Database"}, "ground_state": {"method": "r²SCAN", "program": "our DFT code", "energy_above_hull_meV_per_atom": 0, "magnetic_order": "none"}, "notes_on_the_results": {"notes": ["Part of La 5d lies far down, among the s bands, which pull its lower mark down to −9.4 eV, so that isn't given as a value.", "Within 1.5 eV of the Fermi level the density of states, per eV and atom and averaged over about 0.1 eV, is highest (1.54) at the lower end of that range. Within 1.5 eV of the Fermi level it is lowest (0.30) at +0.80 eV."]}, "run_times": {"this_property": ["Our DFT code, r²SCAN single point with density of states (11 atoms, 324 k-points, 2,057-point k-mesh for the density of states): 34 s on 16 vCPUs (AMD EPYC)."]}}